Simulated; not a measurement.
{"formula": "SrIrCu3", "space_group": "Cmcm", "property": "electric field gradients and quadrupole couplings", "method": {"name": "r²SCAN", "program": "dft", "known_error": "These runs use's own PAW data, which differ from the ground state's."}, "notes": ["The gradients are for atoms at rest. Vzz is the tensor's principal value of largest size. A coupling is the size of eQVzz/h, for the isotope's tabulated quadrupole moment Q (Stone, IAEA, INDC(NDS)-0833, 2021). A site's number counts its element's sites in the structure's order.", "Spin–orbit coupling is left out, which can move the gradients at and beside Ir. In our tests it moved some heavy elements' by next to nothing, and Bi's in Bi₂Se₃ by over half.", "At Sr, Cu1 and Cu2, a coarser mesh of k-points may change the gradient by up to a quarter, or by 0.04 × 10²¹ V/m² where it is small."], "caution": "Some of these results are doubtful; see the notes after them.", "values": {"sites": {"Sr": {"Vzz_1e21_V_per_m2": -7.44, "asymmetry": 0.31, "isotope": "87Sr", "quadrupole_coupling_size_MHz": 54.8, "highest_NQR_line_MHz": 9.07}, "Ir": {"Vzz_1e21_V_per_m2": -8.08, "asymmetry": 0.63, "Vzz_axis": "at 58° to its shortest bond (to Ir)", "isotope": "191Ir", "quadrupole_coupling_size_MHz": 159, "highest_NQR_line_MHz": 84.8}, "Cu1": {"Vzz_1e21_V_per_m2": -3.97, "asymmetry": 0.98, "isotope": "63Cu", "quadrupole_coupling_size_MHz": 21.1, "highest_NQR_line_MHz": 12.1}, "Cu2": {"Vzz_1e21_V_per_m2": -4.77, "asymmetry": 0.2, "isotope": "63Cu", "quadrupole_coupling_size_MHz": 25.4, "highest_NQR_line_MHz": 12.8}}}, "structure": {"cell": {"a": 5.666, "b": 12.092, "c": 4.978}, "sites": [["Sr", "4c", 0, 0.398, 0.25], ["Ir", "4a", 0, 0, 0], ["Cu", "4c", 0, 0.8086, 0.25], ["Cu", "8g", 0.2155, 0.1587, 0.25]], "relaxed_in": "r²SCAN", "starting_structure": "a calculated one from the Alexandria database"}, "ground_state": {"method": "r²SCAN", "program": "dft", "energy_above_hull_meV_per_atom": 120, "magnetic_order": "none"}, "notes_on_the_results": {"notes": ["At Ir, a coarser mesh of k-points changes the gradient by 8%.", "By Löwdin's projections in the DFT code, Ir's d orbitals hold 8.12 electrons, and dxy + dx²−y² − (dxz + dyz)/2 − dz² is +0.08, with z along the axis of Vzz. These counts move charge from anions to cations, so they compare only between sites with like neighbours, and to about 0.03 electron. A positive imbalance makes Vzz more positive, but uneven p orbitals, which aren't counted, often outweigh it.", "The gradient at Ir is less sure than the known error says.", "Where the asymmetry is near 1, Vzz's sign and axis say little."]}, "run_times": {"this_property": ["r²SCAN single point with electric field gradients (10 atoms, 2,400 k-points): 53 s on 16 vCPUs (Intel Xeon).", "r²SCAN single point with electric field gradients on a coarser k-mesh as a check (10 atoms, 1,152 k-points): 66 s on 4 vCPUs (Intel Xeon).", "r²SCAN single point (10 atoms, 504 k-points): 68 s on 4 vCPUs (Intel Xeon).", "Together these used 23 vCPU-minutes."]}}